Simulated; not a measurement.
{"formula": "SeO2", "space_group": "P4_2/mbc", "property": "Seebeck coefficient against doping and temperature", "of": {"carriers": "holes"}, "method": {"name": "Boltzmann equation at a constant relaxation time, on HSE06's bands with spin–orbit coupling, as our own script fitted them to its levels and r²SCAN's", "program": "The DFT code and BoltzTraP2 26.3.1", "known_error": "In our only tests with gaps over 1 eV in r²SCAN, on three oxides and TiCoSb, whose gaps reach 2.2 eV, it fell short of all 14 measured coefficients, typically by a third. Our checks add no k-points between the lines that a note describes, so a value can occasionally be off by several times what they show, above all where many bands cross near an edge, as in a supercell."}, "notes": ["Each mass is that of one parabolic band with as many holes and the same conductivity or Seebeck coefficient.", "The values without an axis are for grains of all orientations side by side.", "While one sign of carrier conducts, the coefficient depends on how the relaxation time changes with energy, and not on its length. The second set of values has scattering in proportion to the density of states, which in doped crystals missed measurements by more, nearly always falling short, and sometimes had the wrong sign.", "Doping only moves the Fermi level in the static crystal's bands, which is crude at 10²¹ per cm³. Phonon drag and polarons are left out, and whether the crystal can be so doped or so heated isn't calculated.", "The remaining notes are on the crystal's structure and ground state.", "The gap in r²SCAN+rVV10 is typically 20 to 30% too narrow, by our tests."], "caution": "Some of these results are doubtful; see the notes after them.", "structure": {"cell": {"a": 8.283, "c": 5.065}, "sites": [["Se", "8h", 0.1352, 0.207, 0], ["O", "8g", 0.3622, 0.8622, 0.25], ["O", "8h", 0.0586, 0.8278, 0]], "relaxed_in": "r²SCAN+rVV10", "starting_structure": "a measured one from the Crystallography Open Database"}, "values": {"net_doping_per_cm3": [1e+18, 1e+19, 1e+20, 1e+21], "seebeck_coefficient_microvolt_per_K": {"300 K": [616, 419, 227, 82], "600 K": [716, 518, 322, 148], "900 K": [777, 579, 382, 196]}, "seebeck_coefficient_with_scattering_by_density_of_states_microvolt_per_K": {"300 K": [564, 366, 176, 37], "600 K": [650, 452, 257, 81], "900 K": [707, 509, 312, 129]}, "seebeck_coefficient_by_axis_microvolt_per_K": {"a": {"300 K": [620, 423, 232, 87], "600 K": [725, 527, 331, 158], "900 K": [788, 589, 392, 207]}, "c": {"300 K": [607, 409, 217, 66], "600 K": [691, 493, 296, 114], "900 K": [740, 542, 345, 155]}}, "conductivity_over_relaxation_time_1e18_per_ohm_m_s": {"300 K": [0.017, 0.17, 1.7, 15], "600 K": [0.015, 0.15, 1.5, 13], "900 K": [0.012, 0.12, 1.2, 11]}, "conductivity_over_relaxation_time_by_axis_1e18_per_ohm_m_s": {"a": {"300 K": [0.019, 0.19, 1.8, 17], "600 K": [0.017, 0.17, 1.6, 15], "900 K": [0.014, 0.14, 1.4, 13]}, "c": {"300 K": [0.015, 0.15, 1.5, 11], "600 K": [0.011, 0.11, 1.1, 8.6], "900 K": [0.008, 0.08, 0.78, 6.4]}}, "fermi_level_below_the_valence_band_top_eV": {"300 K": [-0.12, -0.06, 0.01, 0.12], "600 K": [-0.3, -0.18, -0.06, 0.09], "900 K": [-0.51, -0.34, -0.15, 0.05]}, "conductivity_mass_in_electron_masses": {"300 K": [1.6, 1.6, 1.6, 1.9], "600 K": [1.9, 1.9, 1.9, 2.2], "900 K": [2.3, 2.3, 2.4, 2.6]}, "seebeck_mass_in_electron_masses": {"300 K": [2.6, 2.6, 2.6, 2.8], "600 K": [2.8, 2.8, 2.8, 3.0], "900 K": [3.0, 3.0, 3.0, 3.1]}, "highest_power_factor_over_relaxation_time_1e10_W_per_m_K2_s": {"300 K": 11, "600 K": 28, "900 K": 42}, "doping_at_that_power_factor_per_cm3": {"300 K": 4e+20, "600 K": 1e+21, "900 K": 1e+21}, "seebeck_coefficient_at_that_power_factor_microvolt_per_K": {"300 K": 128, "600 K": 148, "900 K": 196}, "gap_of_these_bands_eV": 5.05}, "ground_state": {"method": "r²SCAN+rVV10", "program": "dft", "energy_above_hull_meV_per_atom": 0, "magnetic_order": "none"}, "notes_on_the_results": {"notes": ["The bands are r²SCAN's, corrected by a fit to HSE06's own levels at 36 k-points. Near the edges the fit misses a point that is left out of it by about 5 meV, on average.", "The bands have a gap of 5.05 eV, against a gap of 4.04 eV in r²SCAN with spin–orbit coupling.", "Within 0.3 eV of their top, the valence bands have maxima at Z (one valley, shared by 2 bands) and at a point near k = (0.33, 0.02, 0.5) (4 valleys, 0.26 eV lower). Here k is in the reciprocal axes of the conventional cell. Valleys with a barrier of under 15 meV between them count as one. Where two bands cross, the interpolation can make the crossing look like a valley.", "The sums count the calculated bands' states within 1.2 eV of the band edges, with BoltzTraP2's limit on the Fermi function's argument (fd._FD_XMAX) set to 60. For the second set, our script finds the mean squared velocity at each energy in bins of 0.005 meV, on up to eight randomly shifted k-meshes.", "BoltzTraP2 interpolated the bands from 279 k-points that symmetry leaves distinct, and misses further points near the edges by about 2 meV. The crystal's lattice planes lie up to 8.3 Å apart, so each k-point near a band edge was put on a line of 16 across the zone, at right angles to those planes. As a check, the sums were repeated with lines of half as many, with other random shifts. That changes the given tables of Seebeck coefficients and conductivities by 4% or less, with a coefficient's size taken as at least 86 μV/K and at most 500.", "The highest power factor is sought among the dopings of 10¹⁷ to 10²¹ per cm³ that give the coefficient the carriers' own sign, and leave the Fermi level within 0.5 eV of the gap. At 600 and 900 K it is still rising at one of those limits."]}, "run_times": {"this_property": ["r²SCAN single point, 2 runs (24 atoms): 8 s (24 k-points) and 16 s (128 k-points) on 4 vCPUs.", "r²SCAN single point with band energies (24 atoms, 24 k-points, bands at 38 k-points): 5 s on 16 vCPUs (AMD EPYC).", "r²SCAN single point with band energies (24 atoms, 24 k-points, bands at 10 k-points): 12 s on 4 vCPUs (AMD EPYC).", "r²SCAN+SOC single point with band energies, 9 runs (24 atoms, 24 k-points): from 13 s (bands at 6 k-points) to 1.9 min (bands at 64 k-points) on 16 vCPUs, summing to 6.0 min.", "Gaussian-process model of a hybrid's correction to the bands, 3 runs: 1 to 2 s each on 4 vCPUs (AMD EPYC), summing to 5 s.", "HSE06+SOC single point with band energies, 4 runs (24 atoms, 12 k-points, light settings): from 95 s (bands at 6 k-points) to 1.8 min (bands at 9 k-points) on 32 vCPUs (AMD EPYC), summing to 6.8 min.", "BoltzTraP2, band interpolation and Boltzmann transport, 2 runs (24 atoms, 21 bands): 13 s (279 irreducible k-points) and 19 s (141 irreducible k-points) on 4 vCPUs (AMD EPYC).", "BoltzTraP2, band interpolation and search for valleys (24 atoms, 21 bands, 94 irreducible k-points): 2 s on 4 vCPUs (AMD EPYC).", "Together these used 5.3 vCPU-hours."]}}